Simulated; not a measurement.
{"material": "amorphous La₀.₇Sc₀.₃O₁.₀₉N₀.₂₇ on 4H-SiC", "family": "amorphous insulators on GaN and silicon carbide", "design": {"channel": "4H-SiC", "host": "La", "guest": "Sc", "share": 0.3, "nitrogen": 0.2}, "what": "one cell of amorphous La₀.₇Sc₀.₃O₁.₀₉N₀.₂₇", "formula": "La28Sc12N10O45", "method": "Quenched from the melt with the learned potential PET-MAD, which also gave the vibrations, and relaxed with its cell in r²SCAN (our DFT code). The gap with vibrations is from one snapshot, so its difference from the gap at rest is noisy. A gap is at Γ. It passes over one filled level for every 20 anions, and up to as many empty ones that are spread over fewer than ten atoms. The optical permittivity is from r²SCAN in VASP.", "check_against_measurements": {"summary": "Barriers for holes were compared with 18 photoemission values from three groups, mostly of simple oxides on GaN. A change of insulator within one group's values was 0.63 eV off, against 1.03 eV for predicting no change, but among the metal oxides alone it was hardly better than predicting no change. Barriers for electrons failed the same check (1.6 eV off, no better than no change), and oxynitrides, the interface's own dipole and the other properties are unchecked.", "properties": {"barrier for holes": {"bar": "missed, with an error in a change of 0.63 eV, where 0.5 was allowed and predicting no change gives 1.03", "least_change_taken_as_resolved": "0.65 eV"}}, "failed": {"barrier for electrons": "an error in a change of 1.63 eV, against a bar of 0.50 and 1.60 for predicting no change"}}, "known_limit": "Against 12 measured cases on GaN and SiC, ten of this method's conduction edges were within about 0.8 eV, as often high as low. MgO's was about 3 eV too low, and that of an oxide of Al and Ti 1.5 eV too high. So a change in the barrier for electrons between insulators was no better than predicting none.", "caveats": ["By our own rule, a cell is partly crystallised if its cations' strongest Bragg peak is over half a perfect crystal's. Glassy ones have 0.15 to 0.4 of it, and some lie between.", "The hybrid's gaps of these glasses can miss those of real films by about 2 eV either way. Silica's is 9.9 eV against a measured 8.9 (Afanas'ev and Stesmans, 2000), and MgO's barriers on GaN are 2.3 eV for holes and 0.1 for electrons, against a measured 1.2 and 2.8 (Supardan and colleagues, 2019)."], "quench_ps": 14.1, "partly_crystallised": false, "density_g_cm3": 5.532, "optical_permittivity_zz": 4.749, "gap_ev": {"r2scan": 2.667, "hse06": 3.432, "dielectric_dependent_pbe0": 3.874, "dielectric_dependent_pbe0_with_vibrations": 3.81}, "cations": {"La": {"anions_around": 5.964, "median_bond_angstrom": 2.455}, "Sc": {"anions_around": 5.417, "median_bond_angstrom": 2.116}}, "largest_force_left_ev_angstrom": 0.019, "structure_from_learned_potential": {"lattice_angstrom": [[11.591, 0.0, 0.0], [0.0, 11.591, 0.0], [0.0, 0.0, 11.591]], "sites_fractional": [["La", 0.9178, 0.2384, 0.9651], ["O", 0.2631, 0.9745, 0.0053], ["La", 0.3749, 0.4771, 0.7872], ["La", 0.2006, 0.4176, 0.0177], ["O", 0.0414, 0.7072, 0.9126], ["La", 0.5822, 0.4589, 0.4531], ["La", 0.2047, 0.8241, 0.4037], ["O", 0.4461, 0.4321, 0.5976], ["O", 0.499, 0.8411, 0.6166], ["Sc", 0.4168, 0.1189, 0.4042], ["O", 0.94, 0.0101, 0.1075], ["O", 0.0884, 0.4231, 0.3917], ["O", 0.5651, 0.651, 0.3649], ["La", 0.4285, 0.7774, 0.7972], ["O", 0.9587, 0.5156, 0.665], ["La", 0.7846, 0.6886, 0.6915], ["O", 0.4659, 0.1598, 0.0275], ["La", 0.3989, 0.2758, 0.1936], ["O", 0.4212, 0.4443, 0.3149], ["N", 0.1998, 0.2516, 0.1337], ["O", 0.5587, 0.2403, 0.3524], ["Sc", 0.9585, 0.8419, 0.1718], ["O", 0.423, 0.4319, 0.0641], ["La", 0.1661, 0.0474, 0.1703], ["La", 0.7153, 0.4034, 0.7528], ["Sc", 0.929, 0.8143, 0.4825], ["O", 0.6316, 0.5676, 0.1172], ["La", 0.9222, 0.087, 0.4048], ["N", 0.2531, 0.3206, 0.8373], ["N", 0.7487, 0.2742, 0.5645], ["O", 0.0035, 0.1699, 0.588], ["La", 0.814, 0.9523, 0.9192], ["N", 0.5418, 0.3211, 0.836], ["N", 0.6769, 0.8382, 0.805], ["La", 0.7299, 0.2926, 0.2319], ["O", 0.7057, 0.0984, 0.8055], ["N", 0.1336, 0.8344, 0.2059], ["N", 0.2416, 0.0992, 0.6795], ["Sc", 0.5752, 0.4428, 0.9868], ["La", 0.2141, 0.7675, 0.0111], ["O", 0.7895, 0.8196, 0.0849], ["Sc", 0.3588, 0.9713, 0.6265], ["La", 0.5968, 0.8336, 0.4467], ["O", 0.3716, 0.0682, 0.2389], ["O", 0.453, 0.0004, 0.7872], ["La", 0.3113, 0.1325, 0.8884], ["O", 0.675, 0.0377, 0.0502], ["O", 0.2827, 0.6432, 0.3624], ["Sc", 0.6622, 0.1468, 0.4773], ["O", 0.6023, 0.8818, 0.2454], ["O", 0.949, 0.0707, 0.8245], ["O", 0.953, 0.7991, 0.6611], ["La", 0.4234, 0.6036, 0.2069], ["N", 0.3124, 0.2446, 0.4706], ["O", 0.2356, 0.5994, 0.1162], ["O", 0.7585, 0.0217, 0.5739], ["O", 0.298, 0.9959, 0.4609], ["La", 0.747, 0.6575, 0.267], ["O", 0.7742, 0.5816, 0.871], ["La", 0.2781, 0.4551, 0.4677], ["O", 0.8689, 0.8836, 0.3159], ["O", 0.9062, 0.2725, 0.3133], ["O", 0.711, 0.5249, 0.5957], ["O", 0.1012, 0.1418, 0.3411], ["La", 0.4746, 0.9692, 0.0994], ["Sc", 0.7451, 0.9666, 0.1965], ["N", 0.7264, 0.3096, 0.0198], ["La", 0.0951, 0.5959, 0.2663], ["Sc", 0.6153, 0.9808, 0.7047], ["O", 0.2453, 0.8385, 0.6754], ["La", 0.4289, 0.2375, 0.6571], ["O", 0.0237, 0.401, 0.9124], ["La", 0.888, 0.4219, 0.4935], ["La", 0.6421, 0.7161, 0.9751], ["Sc", 0.0704, 0.3073, 0.263], ["O", 0.7577, 0.47, 0.34], ["La", 0.0745, 0.9737, 0.6969], ["N", 0.5144, 0.0792, 0.5523], ["O", 0.0437, 0.6992, 0.4435], ["O", 0.9301, 0.6627, 0.1766], ["O", 0.2778, 0.6524, 0.8404], ["O", 0.4426, 0.7853, 0.0102], ["O", 0.2068, 0.4932, 0.6541], ["Sc", 0.8387, 0.154, 0.6789], ["O", 0.8758, 0.2883, 0.7825], ["O", 0.0296, 0.4361, 0.1469], ["O", 0.7387, 0.0971, 0.3144], ["La", 0.1076, 0.659, 0.7112], ["La", 0.9288, 0.5634, 0.9922], ["La", 0.0834, 0.3417, 0.7236], ["O", 0.0512, 0.9463, 0.4941], ["Sc", 0.6158, 0.1883, 0.9371], ["O", 0.5336, 0.5782, 0.8719], ["O", 0.768, 0.7444, 0.486], ["Sc", 0.1826, 0.134, 0.5047]]}, "structure_after_r2scan": {"lattice_angstrom": [[11.651, -0.245, -0.06], [-0.245, 11.836, -0.58], [-0.06, -0.58, 11.546]], "sites_fractional": [["La", 0.9093, 0.2757, 0.9788], ["O", 0.2648, 0.9731, 0.0019], ["La", 0.369, 0.494, 0.7999], ["La", 0.2016, 0.3992, 0.0272], ["O", 0.0614, 0.7231, 0.8914], ["La", 0.5776, 0.4586, 0.458], ["La", 0.2006, 0.8179, 0.4091], ["O", 0.4514, 0.4427, 0.6144], ["O", 0.5068, 0.8586, 0.5907], ["Sc", 0.4149, 0.1258, 0.4093], ["O", 0.9426, 0.0058, 0.1813], ["O", 0.0896, 0.4244, 0.3849], ["O", 0.5692, 0.6489, 0.3634], ["La", 0.4477, 0.7993, 0.7788], ["O", 0.9639, 0.5261, 0.6672], ["La", 0.7845, 0.6957, 0.689], ["O", 0.4717, 0.1572, 0.0265], ["La", 0.4009, 0.2712, 0.1972], ["O", 0.4179, 0.4433, 0.3245], ["N", 0.2066, 0.2402, 0.1426], ["O", 0.5604, 0.2433, 0.365], ["Sc", 0.9585, 0.8312, 0.1807], ["O", 0.4199, 0.4271, 0.0767], ["La", 0.1717, 0.0382, 0.1825], ["La", 0.7054, 0.4108, 0.7546], ["Sc", 0.9245, 0.8093, 0.4795], ["O", 0.6248, 0.5771, 0.1206], ["La", 0.9204, 0.0756, 0.3976], ["N", 0.2543, 0.3225, 0.839], ["N", 0.7577, 0.2739, 0.576], ["O", 0.0032, 0.1658, 0.5994], ["La", 0.8069, 0.9628, 0.9089], ["N", 0.5425, 0.3139, 0.8407], ["N", 0.6638, 0.8425, 0.8018], ["La", 0.726, 0.2592, 0.2342], ["O", 0.7072, 0.1027, 0.806], ["N", 0.1346, 0.8308, 0.2045], ["N", 0.243, 0.0948, 0.6803], ["Sc", 0.5724, 0.4377, 0.0001], ["La", 0.2306, 0.7651, 0.0073], ["O", 0.8147, 0.829, 0.0577], ["Sc", 0.3582, 0.9756, 0.6137], ["La", 0.6205, 0.8417, 0.4268], ["O", 0.3807, 0.0709, 0.238], ["O", 0.4492, 0.0034, 0.7826], ["La", 0.3092, 0.1262, 0.8923], ["O", 0.6921, 0.0474, 0.0633], ["O", 0.2696, 0.6318, 0.3602], ["Sc", 0.6601, 0.1497, 0.4846], ["O", 0.6057, 0.8618, 0.2117], ["O", 0.9472, 0.0855, 0.8308], ["O", 0.9536, 0.8065, 0.6581], ["La", 0.4211, 0.5957, 0.2197], ["N", 0.3079, 0.2465, 0.4808], ["O", 0.2301, 0.594, 0.1016], ["O", 0.7477, 0.0244, 0.5726], ["O", 0.2935, 0.0012, 0.4485], ["La", 0.7534, 0.6255, 0.2719], ["O", 0.7774, 0.5986, 0.8637], ["La", 0.2749, 0.4496, 0.4723], ["O", 0.8472, 0.8557, 0.3203], ["O", 0.9005, 0.2586, 0.3224], ["O", 0.7177, 0.5214, 0.5975], ["O", 0.0998, 0.1454, 0.3501], ["La", 0.4842, 0.9747, 0.094], ["Sc", 0.7536, 0.9537, 0.1899], ["N", 0.7152, 0.3178, 0.0334], ["La", 0.0887, 0.5802, 0.2557], ["Sc", 0.6118, 0.993, 0.6901], ["O", 0.2401, 0.8405, 0.6304], ["La", 0.4176, 0.2498, 0.6724], ["O", 0.0352, 0.4246, 0.9118], ["La", 0.884, 0.4175, 0.4985], ["La", 0.6399, 0.7166, 0.9866], ["Sc", 0.0644, 0.2918, 0.2664], ["O", 0.7504, 0.4493, 0.3426], ["La", 0.069, 0.9834, 0.6955], ["N", 0.5091, 0.0922, 0.5587], ["O", 0.0295, 0.693, 0.4271], ["O", 0.9259, 0.6518, 0.1632], ["O", 0.2925, 0.6761, 0.8159], ["O", 0.4479, 0.7968, 0.9903], ["O", 0.2067, 0.4896, 0.6593], ["Sc", 0.8404, 0.1621, 0.6871], ["O", 0.8679, 0.3054, 0.7952], ["O", 0.0138, 0.3923, 0.1418], ["O", 0.7248, 0.0756, 0.326], ["La", 0.116, 0.6692, 0.6937], ["La", 0.9427, 0.5911, 0.9597], ["La", 0.0841, 0.3472, 0.7282], ["O", 0.0443, 0.9449, 0.489], ["Sc", 0.6133, 0.194, 0.9314], ["O", 0.5451, 0.5584, 0.8867], ["O", 0.7654, 0.737, 0.4912], ["Sc", 0.1807, 0.1295, 0.5072]]}, "run_times": ["r²SCAN and HSE06 on the channel's crystal in our DFT code (8 atoms): 8 s on 16 vCPUs (Intel Xeon).", "melt, quench and vibrations of the glass with PET-MAD, 6 runs (95 atoms): 594 to 1,835 s each on 4 vCPUs (AMD EPYC, Intel Xeon).", "r²SCAN relaxation of the glass in our DFT code, 6 runs (95 atoms): 384 to 1,148 s each on 16 vCPUs (Intel Xeon).", "levels of the glass in our DFT code, once with HSE06 and twice with dielectric-dependent PBE0, 6 runs (95 atoms): 436 to 797 s each on 16 vCPUs (Intel Xeon).", "melt and quench of the insulator on the channel with PET-MAD, 10 runs (271 atoms): 497 to 1,590 s each on 16 vCPUs (AMD EPYC, Intel Xeon).", "r²SCAN relaxation of the stack in our DFT code, 10 runs (367 atoms): 360 to 826 s each on 16 vCPUs (Intel Xeon)."]}